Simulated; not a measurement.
{"formula": "Cu2SiSeS2", "space_group": "Imm2", "property": "point defect", "of": {"defect": "F on S's site"}, "method": {"name": "HSE06 supercell at one k-point, with the atoms held where r²SCAN left them after a search in PBEsol, and corrected for its size", "program": "VASP 6.6.1, with our DFT code for the band gap and the permittivities, our DFT code for the step to the valence-band top, and pydefect 0.10.1 for the correction", "known_error": "Twenty donors' levels were 0.13 eV from measured ones on average, but the eight deeper than 0.1 eV were 0.3 off and the worst 1.2. Any check of this hybrid's levels against measurement, here or in the notes, used r²SCAN's step from the supercell's highest filled level to the valence-band top. None was repeated with the hybrid's own step, which is used here. That step is calculated in our DFT code, and is taken to be the same in VASP."}, "notes": ["Charges from +1 to −1 were calculated, in a supercell of 54 atoms whose images lie 11.1 Å apart. There, at one mean-value k-point, away from Γ, VASP relaxed nine defect structures with PBEsol, and then, with r²SCAN, the best at each charge that the defect held. A relaxation stops, often at its first step in the second functional, once it is predicted to gain under 4 meV more in the first or 8 meV in the second, and that gain is counted. One that runs out of steps may have up to 50 meV left. The size correction (after Kumagai and Oba) uses a static permittivity of 9.8 to 12.5 by axis.", "Only the nearest neighbours are listed, so longer bonds may be left out.", "The remaining notes are on the crystal's structure and ground state.", "r²SCAN puts Cu's and Ag's filled d levels too high, so such a compound's gap is typically 0.6 to 1.1 eV too narrow, and can close."], "caution": "Some of these results are doubtful; see the notes after them.", "values": {"host_band_gap_eV": 1.26, "stable_charges": [1, -1], "further_charges_may_be_stable": true, "transition_levels": [{"charges": "+1/-1", "above_valence_band_eV": 1.18, "below_conduction_band_eV": 0.08}]}, "structure": {"cell": {"a": 3.745, "b": 11.056, "c": 5.371}, "sites": [["Cu", "4d", 0, 0.3252, 0], ["Si", "2a", 0, 0, 0.0602], ["Se", "2b", 0, 0.5, 0.2856], ["S", "4d", 0, 0.1631, 0.2632]], "relaxed_in": "r²SCAN", "starting_structure": "a calculated one, made by putting other elements into a structure from the Materials Project or the Crystallography Open Database and relaxing it with the learned potential PET-OMat"}, "ground_state": {"method": "r²SCAN", "program": "our DFT code", "energy_above_hull_meV_per_atom": 5, "magnetic_order": "none"}, "notes_on_the_results": {"notes": ["VASP then ran HSE06 on two of the defect's structures and on the perfect cell, with the atoms held. Those are the states that were stable in r²SCAN or might become so, and the hybrid hasn't tested any other charge. The valence-band top is the perfect cell's highest level, moved by HSE06's own step from its k-point to the true top, and the gap of 1.3 eV is HSE06's by our DFT code. The step from the perfect cell's highest filled level to the valence-band top is 0.32 eV, by two HSE06 runs in our DFT code on r²SCAN's structures: the perfect supercell at its one k-point, and the crystal's own cell on a k-mesh. Having only one k-point shifts that level, usually downwards through the exact exchange, and counting the step from it cancels that error.", "As the Fermi level rises through the gap, the defect's charge goes from +1 to −1. (+1/−1) lies 1.18 eV above the valence-band top and 0.08 eV below the conduction-band bottom. It takes more than one electron at once, but there the charge 0 lies 0.04 eV higher by a hydrogen-like estimate, so near that a negative U isn't shown.", "Counting from the valence-band top, the study from r²SCAN's energies, in the same gap, has (+1/−1) at 1.17 eV.", "At a charge of +1, it has 1 Si at 1.61 Å, where S had 1 Si at 2.11 Å and 3 Cu at 2.27 Å (of which 3 Cu are now 3.05 to 3.30 Å away), and lies 0.7 Å off the site. At a charge of −1, it has 1 Si at 1.69 Å, where S had 1 Si at 2.11 Å and 3 Cu at 2.27 Å (of which 3 Cu are now 2.61 to 3.07 Å away), and lies 1.0 Å off the site, and one Cu atom has moved 0.9 Å off its site.", "The level (+1/−1) lies so near the conduction-band bottom that the charge −1 may not be stable.", "Another form of this crystal is 5 meV per atom lower, so this one may be unstable to a distortion that this supercell can't hold."]}, "run_times": {"this_property": ["Our DFT code, r²SCAN single point (6 atoms, 72 k-points): 6 s on 4 vCPUs (Intel Xeon 6975P-C).", "Our DFT code, HSE06 single point with band energies (6 atoms, 135 k-points, bands at 1 k-point): 36 s on 16 vCPUs (AMD EPYC).", "Our DFT code, r²SCAN single point with band energies (6 atoms, 243 k-points, bands at 4 k-points): 10 s on 4 vCPUs (AMD EPYC).", "Our DFT code, r²SCAN DFPT Γ-point phonons, permittivity and Born charges with their ground state (6 atoms, 320 k-points, further k-points of its own for the field's response): 2.4 min on 4 vCPUs (Intel Xeon 6975P-C).", "pydefect, finite-size charge corrections, 13 runs: 2 to 5 s each on 4 vCPUs, summing to 34 s.", "Our DFT code, HSE06 single point of the perfect supercell for the step to the valence-band top (54 atoms, 1 k-point): 14 s on 16 vCPUs (Intel Xeon).", "Our DFT code, HSE06 single point with band edges for the step to the valence-band top (6 atoms, 175 k-points): 29 s on 16 vCPUs (Intel Xeon).", "Its runs, timed or not, include those on the perfect crystal, and the semilocal search for the defect's structures."]}}